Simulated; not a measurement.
{"formula": "CuCoTeO6", "space_group": "Pc", "property": "electronic permittivity and Born charges", "method": {"name": "HSE06 perturbation theory, with the ions held, on the structure from r²SCAN+U (U = 2.3 eV on Co), in its magnetic order", "program": "dft", "known_error": "In our tests of HSE06 on 15 magnetic insulators, beside four in which it gave no value or didn't finish, the electronic permittivity was typically 6% from the measured one, and no crystal's mean error was much over 10%, except in two compounds of Eu, whose values were 20 and 51% too high."}, "notes": ["The indices and the reflectance, at normal incidence, hold well below the gap and above the vibrations, and the polarisability is by Clausius and Mossotti's relation. A single permittivity is a mean over directions, and the single index and the reflectance follow from the mean electronic permittivity. The principal indices are listed lowest first, and the birefringence is their spread.", "Tensors have x along a and y in the plane of a and b, and a Born tensor is that of the atom at its site's listed position, with a row for each direction of the field. An element's sites are numbered in the structure's order.", "The structure's stability wasn't tested in HSE06.", "The values leave out spin–orbit coupling.", "The remaining notes are on the crystal's structure and ground state.", "r²SCAN binds monovalent Cu in oxides too weakly against divalent Cu and the metal, by about 0.1 eV for each Cu atom in our test against measurement. So it makes Cu₂O unstable against CuO and Cu, though the real one is stable.", "r²SCAN+U can choose the wrong magnetic order, or give one to a crystal that really has none."], "caution": "Some of these results are doubtful; see the notes after them.", "structure": {"cell": {"a": 4.482, "b": 4.497, "c": 9.972, "beta": 116.64}, "sites": [["Cu", "2a", 0, 0.2505, 0], ["Co", "2a", 0.3322, 0.2498, 0.3323], ["Te", "2a", 0.6652, 0.2497, 0.6666], ["O", "2a", 0.0248, 0.0517, 0.8301], ["O", "2a", 0.3016, 0.4367, 0.4981], ["O", "2a", 0.3643, 0.0587, 0.1689], ["O", "2a", 0.6264, 0.4419, 0.8304], ["O", "2a", 0.6879, 0.0583, 0.4984], ["O", "2a", 0.97, 0.442, 0.169]], "relaxed_in": "r²SCAN+U (U = 2.3 eV on Co)", "starting_structure": "a calculated one from the Alexandria database"}, "values": {"electronic_permittivity": 6.96, "refractive_index": 2.64, "principal_refractive_indices": [2.556, 2.565, 2.788], "birefringence": 0.232, "reflectance_below_the_gap": 0.203, "electronic_polarisability_Å3_per_formula_unit": 14.3, "electronic_permittivity_tensor": [[6.53, 0, -0.01], [0, 6.58, 0], [-0.01, 0, 7.77]], "born_charges_e": [{"site": "Cu", "mean": 3.17, "tensor": [[3.02, 0.85, -0.01], [0.84, 3.07, -0.03], [0, -0.06, 3.43]]}, {"site": "Co", "mean": 2.63, "tensor": [[2.57, 1.12, -0.02], [1.09, 2.6, 0.02], [-0.06, 0.07, 2.71]]}, {"site": "Te", "mean": 6.14, "tensor": [[6.07, 1.51, 0.03], [1.41, 6.14, 0.03], [-0.05, -0.07, 6.19]]}, {"site": "O1", "mean": -1.99, "tensor": [[-1.95, 0.78, 0.03], [0.78, -1.9, -0.06], [0, 0.06, -2.11]]}, {"site": "O2", "mean": -1.95, "tensor": [[-1.99, 0.85, -0.06], [0.95, -1.91, 0.06], [0.23, -0.28, -1.94]]}, {"site": "O3", "mean": -2.04, "tensor": [[-1.97, 1.01, 0.15], [0.98, -2.01, -0.15], [-0.02, 0.07, -2.15]]}, {"site": "O4", "mean": -1.97, "tensor": [[-1.86, 0.75, -0.05], [0.78, -1.96, 0.05], [0.08, 0.04, -2.09]]}, {"site": "O5", "mean": -1.97, "tensor": [[-1.91, 0.93, 0.07], [0.88, -2.01, -0.09], [-0.27, 0.26, -1.98]]}, {"site": "O6", "mean": -2.03, "tensor": [[-1.98, 1.01, -0.16], [0.99, -2.03, 0.16], [0.08, -0.12, -2.07]]}]}, "ground_state": {"method": "r²SCAN+U", "program": "dft", "energy_above_hull_meV_per_atom": 11, "magnetic_order": "antiferromagnetic"}, "notes_on_the_results": {"notes": ["Where the gap without exact exchange is narrow or closed, as it is here, HSE06's electronic permittivity can be far off.", "The remaining notes are on the crystal's structure and ground state.", "The crystal's structure is within 0.1 Å of space group P4_2nm.", "The crystal's relaxation began in space group P4_2nm with 18 atoms in the primitive cell, and didn't keep that symmetry.", "A non-collinear magnetic order, of which none was calculated, is likely to be lower.", "Against the structure on which the magnetic orders were first compared, the lowest one's relaxation strains the crystal by up to 1.1% and shifts atoms by up to 0.11 Å.", "The crystal has moments on Cu, which has no U, and in our tests on such compounds the gap in r²SCAN+U was typically a third of HSE06's."]}, "run_times": {"this_property": ["HSE06 single point (36 atoms, 24 k-points, spin-polarised): 66 min on 16 vCPUs (Intel Xeon).", "HSE06 DFPT permittivity and Born charges with their ground state (36 atoms, 24 k-points, further k-points of its own for the field's response, spin-polarised): 26 min on 32 vCPUs (Intel Xeon).", "Together these used 31 vCPU-hours."]}}